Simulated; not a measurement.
{"formula": "PtS", "space_group": "P4_2/m", "property": "point defect", "of": {"defect": "As on S's site"}, "method": {"name": "DD-RSH-CAM supercell at one k-point, with the atoms held where r²SCAN left them after a search in PBEsol, and corrected for its size", "program": "VASP 6.6.1, with our DFT code for the band gap and the permittivities, and pydefect 0.10.1 for the correction", "known_error": "Four deep acceptors' levels were 0.4 to 1.2 eV deeper than measured."}, "notes": ["Those differ slightly, which adds to the error of any difference between the runs, and can by itself fail a check.", "This method has missed carriers that trap themselves on low-spin Co in its oxides, so it may miss one on Pt here, and a level near a band edge may in truth be deeper.", "Only the nearest neighbours are listed, so longer bonds may be left out.", "The remaining notes are on the crystal's structure and ground state.", "A real form can lie above another if it is made at high pressure or temperature. DFT can also misrank two forms, as r²SCAN puts rutile above anatase, and hcp Co above bcc."], "caution": "Some of these results are doubtful; see the notes after them.", "values": {"host_band_gap_eV": 1.18}, "structure": {"cell": {"a": 6.45, "c": 6.616}, "sites": [["Pt", "2c", 0, 0.5, 0], ["Pt", "2e", 0, 0, 0.25], ["Pt", "4j", 0.4709, 0.2556, 0], ["S", "8k", 0.1937, 0.3072, 0.2269]], "relaxed_in": "r²SCAN", "starting_structure": "a calculated one from the Materials Project"}, "ground_state": {"method": "r²SCAN", "program": "our DFT code", "energy_above_hull_meV_per_atom": 36, "magnetic_order": "none"}, "notes_on_the_results": {"notes": ["Charges from +1 to −1 were calculated, in a supercell of 64 atoms whose images lie 11.3 Å apart. There, at one mean-value k-point, away from Γ, VASP relaxed seven defect structures with PBEsol, and then, with r²SCAN, the best at each charge that the defect held. A relaxation stops, often at its first step in the second functional, once it is predicted to gain under 4 meV more in the first or 8 meV in the second, and that gain is counted. One that runs out of steps may have up to 50 meV left. The size correction (after Kumagai and Oba) uses a static permittivity of 15.3 to 15.9 by axis, from our DFT code's perturbation theory with r²SCAN. That functional gives this crystal a direct gap of only 0.54 eV, so the permittivity is a rough one, from a coarse k-mesh that avoids the points of high symmetry.", "VASP then ran DD-RSH-CAM on two of the defect's structures and on the perfect cell, with the atoms held. Those are the states that were stable in r²SCAN or might become so, and the hybrid hasn't tested any other charge. The valence-band top is the perfect cell's highest level, moved by r²SCAN's step from its k-point to the true top, and the gap of 1.2 eV is DD-RSH-CAM's by our DFT code. These values leave out spin–orbit coupling, which narrows the ground state's gap by 0.07 eV. DD-RSH-CAM's share of exact exchange falls from 100% at short range to 6% at long range, which is the inverse of the crystal's electronic permittivity, and is half way between at 0.3 Å. Where a band edge is made of d levels whose shell isn't full, DD-RSH-CAM's gap can be far too wide: by 1 to 3 eV in the monoxides from MnO to NiO (Liu et al., 2020, J. Phys.: Condens. Matter 32, 015502). In our tests it is 0.7 eV too wide in TiO₂, whose shell is empty, and in LiCoO₂, whose cobalt has no moment, it is 6.5 eV where HSE06 gives 4.2.", "The study in r²SCAN has these doubts. At a charge of +1, but for the move of the valence-band top to HSE06's, holes are bound hardly more deeply than in the perfect crystal, if at all, and may lie on the host. So that charge isn't counted. Whether a charge more positive than −1 is stable isn't known, since that turns on an energy that this method can't give. The hybrid ran only on its structures, so a level beside a charge of +1 isn't settled here either.", "As the Fermi level rises through the gap, the defect's charge seems to go from +1 to −1. (+1/−1) isn't settled, and came out 0.26 eV above the valence-band top and 0.92 eV below the conduction-band bottom. It takes more than one electron at once (negative U), and there the charge 0 lies 0.20 eV higher by a hydrogen-like estimate.", "Counting from the valence-band top, the study from r²SCAN's energies, in HSE06's gap of 1.3 eV, has (+1/−1) at 0.40 eV. That puts (+1/−1) 0.85 eV below HSE06's conduction-band bottom. Not all of that study's levels are settled.", "At a charge of −1, it has 4 Pt at 2.37 to 2.41 Å, where S had 4 Pt at 2.32 to 2.36 Å. At a charge of +1, it has 4 Pt at 2.34 to 2.46 Å, where S had 4 Pt at 2.32 to 2.36 Å.", "The remaining notes are on the crystal's structure and ground state.", "The crystal lies 36 meV per atom above another structure of this formula, a measured one (COD 1011334) in space group P4_2/mmc.", "In r²SCAN, a gap as narrow as this crystal's is often half the real one, or less."]}, "run_times": {"this_property": ["Our DFT code, r²SCAN DFPT permittivity and Born charges with their ground state (16 atoms, 128 k-points, further k-points of its own for the field's response): 70 s on 16 vCPUs (AMD EPYC).", "Our DFT code, RPA@r²SCAN dielectric matrix at one q-point with its ground state (16 atoms, 2 k-points, 1,148 empty bands, 150 eV screening cutoff): 28 s on 16 vCPUs (AMD EPYC).", "Our DFT code, DD-RSH-CAM single point (16 atoms, 54 k-points): 71 s on 16 vCPUs (AMD EPYC).", "Our DFT code, DD-RSH-CAM's screened stand-in single point with band energies (16 atoms, 54 k-points, bands at 5 k-points): 2.0 min on 16 vCPUs (AMD EPYC).", "Our DFT code, r²SCAN single point (16 atoms, 36 k-points): 6 s on 4 vCPUs (AMD EPYC).", "Our DFT code, HSE06 single point with band energies (16 atoms, 54 k-points, bands at 5 k-points): 1.7 min on 16 vCPUs (AMD EPYC).", "Our DFT code, r²SCAN single point with band energies (16 atoms, 5×5×5 k-mesh, bands at 4 k-points): 14 s on 4 vCPUs (AMD EPYC).", "Our DFT code, r²SCAN DFPT permittivity and Born charges with their ground state (16 atoms, 32 k-points): 2.5 min on 16 vCPUs (AMD EPYC).", "Our DFT code, r²SCAN DFPT Γ-point phonons with their ground state (16 atoms, 32 k-points): 10 min on 16 vCPUs (AMD EPYC).", "pydefect, finite-size charge corrections, 8 runs: 1 to 2 s each on 4 vCPUs (AMD EPYC), summing to 14 s.", "Its runs, timed or not, include those on the perfect crystal, and the semilocal search for the defect's structures."]}}